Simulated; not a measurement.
{"material": "amorphous SiO₂/largely crystalline HfO₂ with an oxide layer of 50% Ge and 50% La", "family": "dipole layers between amorphous silica and largely crystalline hafnia", "design": {"dopant": "Ge", "codopant": "La", "share": 50}, "added_cations_1e14_per_cm2": {"Ge": 3.63, "La": 3.63}, "method": "Learned potentials made this structure. NEP89 quenched the two films, and PET-MAD relaxed them, and then, with every mass set to 25 u, melted the middle of the stack at 5000 K, held it at 3200 K for 4.5 ps, cooled it to 1400 K in 9 ps and then to 100 K, and relaxed it. r²SCAN at 500 eV (PAW, Γ point, dipole correction) then relaxed it for up to 12 steps, towards 0.12 eV/Å. Atoms tagged 0 stayed where the potentials put them, and those tagged 2 moved as one body. The undoped stacks' and crystalline oxides' values were calculated beforehand in the DFT code, with the same PAW files. A threshold shift is the vacuum step of a blank, which is the same stack with a layer of HfO₂, less this stack's.", "check_against_measurements": "This method missed its check: for six elements, differences between mean shifts were 0.32 V off, where 0.25 was allowed and predicting no change gives 0.44. That supports a large change's direction, and not its size. The other quantities are unchecked. No measured shift was compared for Ge.", "limits": "There is no silicon channel, gate metal or fixed charge, and the layer was put at the interface by hand. The potentials have no explicit long-range electrostatics. PET-MAD's energies favour large dipoles more than r²SCAN's do, so it probably exaggerates differences between layers. The slab's free faces can set its gap. The melt's height is fixed by an assumed volume for each oxide, which the added thickness mostly repeats.", "note": "This is one small glass. Its step scatters from glass to glass by 0.6 to 1.2 V, depending on the layer, so only the mean of many is a prediction. A state's shares are as the DFT code divides it among the atoms, and another division would give other shares.", "zero_of_the_shifts": "The blank only adds HfO₂ to HfO₂, which should shift nothing, yet its vacuum step lies 0.26 ± 0.05 V from that of the stack with no layer, for an unknown cause. So the zero of these shifts is unsure by about that much, and those from the blank were mostly more negative than the measured ones.", "threshold_shift_of_all_cells_V": {"mean": -0.325, "standard_error": 0.071, "cells": 128, "mean_from_the_stack_with_no_layer": -0.06}, "r2SCAN": {"vacuum_step_hafnia_less_silica_eV": -2.775, "slab_gap_eV": 3.364, "highest_filled_state_shares": {"O": 0.94, "Si": 0.03, "Hf": 0.0, "Ge": 0.0, "La": 0.03}, "lowest_empty_state_shares": {"O": 0.39, "Si": 0.0, "Hf": 0.6, "Ge": 0.0, "La": 0.0}, "threshold_shift_V": 1.149, "largest_force_left_eV_per_angstrom": 0.077, "dopants": {"Ge": {"effective_coordination_number": 4.28, "oxygen_bond_angstrom": 1.792, "share_of_its_oxygens_on_Si": 0.06, "share_of_its_oxygens_on_Hf": 0.82}, "La": {"effective_coordination_number": 4.62, "oxygen_bond_angstrom": 2.374, "share_of_its_oxygens_on_Si": 0.45, "share_of_its_oxygens_on_Hf": 0.5}}, "Si_O_Si_bridges": 44, "oxygens_on_one_Si": 8, "O_O_bonds": 0}, "structure_from_the_learned_potentials": {"cell_angstrom": [10.5, 10.5, 30.0], "elements": "O Si O O O O O O O O O O O Si Si Si O O Si Si O O O O Si Si O Si Si O Si O Si O O O O Si O Si Si O O O Si O O O O O Si O O O O O O O Si O Si O Si O O Si Si Si Si O O O O Hf O O O Hf O O O Hf O O Hf O O Hf Hf O O Hf O O O O Hf O O O O Hf Hf O Hf O Hf Hf O Hf O O O Hf O O Hf O O Hf O O O Hf Hf O Hf O O O O Hf Hf O O Hf O O O O O Hf O O O O Ge La O O La O La O Ge La O Ge O O O O O O O Ge", "tags": "1001100011101111001100100000111001101100011111010110100111100001110011001211212221112211222111111221212222212112122211212211211122122112211122211111111111111111111111", "positions_angstrom": [[7.426, 7.96, 12.356], [8.002, 7.991, 6.363], [7.133, 3.147, 7.734], [8.188, 6.293, 9.599], [1.292, 7.178, 10.776], [8.863, 3.274, 5.826], [6.727, 7.056, 5.976], [1.797, 2.548, 8.812], [7.975, 10.481, 11.769], [1.868, 3.963, 19.565], [4.953, 3.537, 12.153], [3.029, 1.208, 6.898], [5.644, 9.702, 10.525], [6.219, 6.91, 12.172], [1.952, 0.723, 11.392], [3.765, 8.052, 13.887], [7.755, 9.486, 5.701], [6.931, 1.698, 5.477], [3.556, 2.905, 12.59], [4.825, 0.481, 13.882], [6.109, 5.636, 8.109], [7.339, 0.576, 7.837], [10.323, 3.158, 10.751], [2.779, 5.827, 8.714], [5.842, 5.8, 6.522], [6.678, 1.872, 8.604], [9.803, 2.257, 8.281], [6.895, 0.259, 6.278], [6.501, 0.399, 11.217], [9.774, 9.076, 12.95], [1.689, 6.476, 12.224], [10.271, 7.116, 8.494], [10.006, 3.238, 6.963], [3.748, 7.826, 9.992], [2.529, 3.828, 13.386], [5.298, 10.439, 6.28], [6.684, 4.264, 10.357], [6.492, 4.006, 11.981], [10.113, 4.796, 7.409], [2.876, 5.554, 7.114], [8.895, 7.682, 9.152], [6.87, 1.617, 10.193], [7.554, 2.995, 12.586], [2.961, 5.703, 11.47], [8.609, 8.961, 11.901], [3.787, 7.615, 15.421], [8.03, 8.326, 7.947], [2.881, 2.072, 11.384], [1.516, 6.285, 6.53], [3.817, 9.689, 13.8], [4.127, 9.368, 10.008], [4.183, 9.732, 8.446], [3.882, 1.822, 13.871], [0.881, 2.665, 6.314], [4.234, 6.1, 6.391], [9.101, 8.648, 10.389], [2.265, 7.613, 13.294], [2.988, 10.075, 10.904], [2.712, 6.621, 10.106], [3.01, 3.944, 6.921], [10.464, 6.344, 7.07], [6.355, 4.455, 5.706], [4.367, 0.51, 7.484], [0.453, 5.675, 12.872], [0.703, 0.817, 10.314], [6.698, 5.698, 9.612], [2.219, 2.569, 7.233], [7.271, 3.165, 6.121], [0.369, 2.257, 9.558], [5.881, 6.701, 10.598], [9.401, 7.14, 6.064], [5.075, 1.674, 8.386], [9.067, 9.563, 19.22], [9.189, 10.042, 24.095], [6.502, 10.232, 18.742], [0.572, 9.889, 20.623], [5.689, 8.579, 22.702], [8.938, 5.823, 20.428], [2.189, 0.802, 22.515], [2.19, 3.327, 22.704], [7.44, 0.836, 24.471], [7.417, 8.386, 18.796], [0.584, 3.202, 17.338], [1.366, 5.396, 15.54], [7.438, 7.46, 22.992], [3.937, 6.087, 24.463], [5.779, 7.14, 18.723], [3.688, 3.152, 18.743], [2.189, 10.044, 24.097], [3.94, 8.894, 24.523], [9.187, 0.796, 22.512], [5.608, 0.84, 20.356], [7.51, 1.49, 20.865], [2.049, 9.492, 18.537], [1.799, 0.568, 16.048], [7.383, 7.429, 20.821], [5.854, 1.015, 17.096], [3.939, 0.836, 24.467], [2.189, 8.577, 22.704], [3.972, 1.952, 16.929], [5.69, 6.053, 22.51], [2.352, 5.832, 20.469], [3.939, 2.212, 22.996], [9.189, 3.322, 22.707], [5.689, 4.796, 24.092], [7.436, 3.646, 24.522], [3.938, 7.463, 22.994], [9.304, 2.467, 16.32], [7.438, 8.894, 24.519], [1.071, 5.184, 17.496], [3.858, 1.994, 20.854], [0.44, 3.643, 24.522], [1.824, 6.701, 18.687], [5.69, 10.045, 24.095], [9.191, 8.573, 22.704], [0.436, 6.084, 24.472], [9.308, 0.675, 20.358], [3.842, 7.108, 20.876], [9.192, 6.046, 22.511], [2.406, 0.312, 20.481], [2.183, 6.051, 22.513], [3.94, 3.646, 24.522], [10.037, 4.503, 19.487], [0.338, 8.418, 19.158], [0.438, 7.457, 22.997], [7.436, 2.155, 16.688], [5.702, 6.03, 20.397], [0.128, 8.19, 17.015], [0.44, 8.893, 24.523], [7.438, 6.087, 24.463], [5.492, 2.178, 18.863], [2.189, 4.795, 24.095], [7.438, 2.209, 22.997], [9.496, 6.918, 14.801], [2.305, 1.507, 18.786], [0.439, 2.208, 22.996], [5.689, 3.328, 22.701], [9.147, 7.106, 18.931], [3.047, 4.435, 17.288], [0.426, 2.015, 20.814], [5.692, 0.802, 22.515], [9.189, 4.794, 24.096], [0.437, 0.834, 24.467], [4.136, 9.943, 20.402], [7.26, 4.828, 20.315], [0.519, 7.04, 20.829], [2.776, 0.345, 17.428], [3.822, 7.74, 17.605], [9.606, 5.461, 16.943], [9.614, 1.771, 18.647], [9.575, 2.114, 12.613], [4.928, 7.472, 12.953], [2.353, 2.946, 15.408], [7.751, 7.987, 16.874], [9.25, 7.15, 16.564], [0.633, 9.576, 14.581], [4.296, 9.974, 17.341], [0.347, 2.948, 19.237], [6.654, 5.458, 12.734], [5.737, 0.43, 15.185], [9.746, 1.083, 15.101], [4.181, 4.81, 19.873], [9.808, 3.757, 14.685], [5.647, 0.734, 12.524], [1.261, 0.609, 12.85], [10.406, 5.424, 14.525]]}, "structure_after_r2SCAN": {"cell_angstrom": [10.5, 10.5, 30.0], "elements": "O Si O O O O O O O O O O O Si Si Si O O Si Si O O O O Si Si O Si Si O Si O Si O O O O Si O Si Si O O O Si O O O O O Si O O O O O O O Si O Si O Si O O Si Si Si Si O O O O Hf O O O Hf O O O Hf O O Hf O O Hf Hf O O Hf O O O O Hf O O O O Hf Hf O Hf O Hf Hf O Hf O O O Hf O O Hf O O Hf O O O Hf Hf O Hf O O O O Hf Hf O O Hf O O O O O Hf O O O O Ge La O O La O La O Ge La O Ge O O O O O O O Ge", "tags": "1001100011101111001100100000111001101100011111010110100111100001110011001211212221112211222111111221212222212112122211212211211122122112211122211111111111111111111111", "positions_angstrom": [[7.508, 7.945, 12.382], [8.002, 7.991, 6.363], [7.133, 3.147, 7.734], [8.203, 6.293, 9.605], [1.356, 7.215, 10.794], [8.863, 3.274, 5.826], [6.727, 7.056, 5.976], [1.797, 2.548, 8.812], [8.004, 10.473, 11.744], [2.068, 3.988, 19.626], [5.014, 3.524, 12.144], [3.029, 1.208, 6.898], [5.692, 9.68, 10.502], [6.298, 6.895, 12.185], [2.012, 0.734, 11.357], [3.854, 8.04, 13.911], [7.755, 9.486, 5.701], [6.931, 1.698, 5.477], [3.618, 2.895, 12.566], [4.895, 0.482, 13.887], [6.109, 5.636, 8.109], [7.339, 0.576, 7.837], [10.333, 3.116, 10.765], [2.779, 5.827, 8.714], [5.842, 5.8, 6.522], [6.678, 1.872, 8.604], [9.803, 2.257, 8.281], [6.895, 0.259, 6.278], [6.528, 0.384, 11.193], [9.824, 9.158, 12.95], [1.771, 6.492, 12.219], [10.271, 7.116, 8.494], [10.006, 3.238, 6.963], [3.806, 7.813, 9.988], [2.608, 3.832, 13.374], [5.298, 10.439, 6.28], [6.725, 4.266, 10.356], [6.55, 4.0, 11.974], [10.113, 4.796, 7.409], [2.876, 5.554, 7.114], [8.895, 7.682, 9.152], [6.878, 1.617, 10.193], [7.601, 2.984, 12.594], [3.023, 5.71, 11.461], [8.663, 8.967, 11.9], [3.882, 7.596, 15.446], [8.03, 8.326, 7.947], [2.939, 2.083, 11.352], [1.516, 6.285, 6.53], [3.893, 9.68, 13.854], [4.168, 9.357, 9.999], [4.183, 9.732, 8.446], [3.94, 1.811, 13.849], [0.881, 2.665, 6.314], [4.234, 6.1, 6.391], [9.141, 8.642, 10.392], [2.359, 7.607, 13.315], [3.045, 10.066, 10.92], [2.752, 6.627, 10.098], [3.01, 3.944, 6.921], [10.464, 6.344, 7.07], [6.355, 4.455, 5.706], [4.367, 0.51, 7.484], [0.535, 5.691, 12.871], [0.748, 0.803, 10.3], [6.715, 5.698, 9.606], [2.219, 2.569, 7.233], [7.271, 3.165, 6.121], [0.376, 2.244, 9.546], [5.921, 6.693, 10.623], [9.401, 7.14, 6.064], [5.075, 1.674, 8.386], [9.242, 9.615, 19.258], [9.379, 10.036, 24.126], [6.668, 10.269, 18.751], [0.754, 9.927, 20.658], [5.878, 8.572, 22.732], [9.132, 5.851, 20.446], [2.379, 0.795, 22.546], [2.379, 3.32, 22.734], [7.629, 0.829, 24.501], [7.6, 8.434, 18.822], [0.746, 3.26, 17.369], [1.481, 5.431, 15.549], [7.628, 7.454, 23.022], [4.127, 6.08, 24.493], [5.96, 7.204, 18.756], [3.868, 3.211, 18.73], [2.379, 10.037, 24.127], [4.13, 8.888, 24.553], [9.377, 0.789, 22.542], [5.791, 0.881, 20.354], [7.692, 1.51, 20.9], [2.212, 9.543, 18.56], [1.948, 0.612, 16.058], [7.563, 7.461, 20.865], [5.998, 1.056, 17.086], [4.129, 0.83, 24.497], [2.379, 8.57, 22.735], [4.147, 2.026, 16.928], [5.879, 6.046, 22.54], [2.543, 5.866, 20.485], [4.128, 2.205, 23.026], [9.378, 3.315, 22.737], [5.879, 4.789, 24.122], [7.626, 3.639, 24.552], [4.127, 7.456, 23.024], [9.462, 2.475, 16.358], [7.628, 8.888, 24.549], [1.211, 5.245, 17.502], [4.039, 2.021, 20.887], [0.63, 3.636, 24.552], [1.992, 6.743, 18.718], [5.88, 10.038, 24.126], [9.38, 8.567, 22.734], [0.626, 6.078, 24.502], [9.497, 0.714, 20.378], [4.037, 7.123, 20.922], [9.382, 6.039, 22.541], [2.587, 0.356, 20.494], [2.373, 6.044, 22.543], [4.129, 3.639, 24.552], [10.222, 4.516, 19.538], [0.513, 8.461, 19.182], [0.628, 7.45, 23.027], [7.589, 2.176, 16.709], [5.898, 6.072, 20.412], [0.288, 8.248, 17.05], [0.629, 8.886, 24.553], [7.628, 6.08, 24.493], [5.658, 2.213, 18.876], [2.378, 4.788, 24.125], [7.628, 2.202, 23.027], [9.66, 6.964, 14.817], [2.481, 1.562, 18.796], [0.629, 2.202, 23.026], [5.878, 3.322, 22.731], [9.324, 7.163, 18.984], [3.187, 4.502, 17.31], [0.624, 2.047, 20.843], [5.881, 0.796, 22.545], [9.379, 4.787, 24.126], [0.626, 0.827, 24.497], [4.31, 9.985, 20.43], [7.449, 4.87, 20.328], [0.709, 7.063, 20.87], [2.918, 0.387, 17.438], [3.996, 7.772, 17.624], [9.748, 5.539, 17.005], [9.804, 1.803, 18.676], [9.594, 2.044, 12.594], [5.026, 7.465, 12.996], [2.502, 3.004, 15.412], [7.935, 8.062, 16.91], [9.419, 7.211, 16.567], [0.77, 9.62, 14.539], [4.442, 10.022, 17.363], [0.559, 2.975, 19.253], [6.715, 5.441, 12.753], [5.839, 0.475, 15.175], [9.894, 1.101, 15.143], [4.38, 4.877, 19.841], [9.917, 3.786, 14.736], [5.689, 0.697, 12.514], [1.352, 0.628, 12.832], [10.526, 5.441, 14.523]]}, "run_times": ["melt and quench of 2 cells with the learned potential PET-MAD, 64 runs (166 atoms): 2,904 to 7,029 s each on 4 vCPUs (AMD EPYC, Intel Xeon).", "r²SCAN relaxation, 128 runs (166 atoms): 100 to 1,535 s each on 16 vCPUs (AMD EPYC, Intel Xeon).", "HSE06 single point, 4 runs (166 atoms): 404 to 807 s each on 16 vCPUs (AMD EPYC, Intel Xeon)."]}